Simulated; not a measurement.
{"material": "amorphous Ge₀.₅Hf₀.₅O₁.₄₅N₀.₃₆ on GaN", "family": "amorphous insulators on GaN and silicon carbide", "design": {"channel": "GaN", "host": "Hf", "guest": "Ge", "share": 0.5, "nitrogen": 0.2}, "what": "one periodic stack of amorphous Ge₀.₅Hf₀.₅O₁.₄₅N₀.₃₆ and GaN(0001), with two interfaces", "formula": "Ga120Hf20Ge20H18N136O65", "method": "Quenched from the melt with the learned potential PET-MAD, and partly relaxed in r²SCAN with the channel's inner planes held. The barriers use this stack's line-up, HSE06 edges for the channel, and dielectric-dependent PBE0 edges for the vibrating glass. The channel is two mirrored halves, whose backs are capped with hydrogen and face each other across a gap.", "check_against_measurements": {"summary": "Barriers for holes were compared with 18 photoemission values from three groups, mostly of simple oxides on GaN. A change of insulator within one group's values was 0.63 eV off, against 1.03 eV for predicting no change, but among the metal oxides alone it was hardly better than predicting no change. Barriers for electrons failed the same check (1.6 eV off, no better than no change), and oxynitrides, the interface's own dipole and the other properties are unchecked.", "properties": {"barrier for holes": {"bar": "missed, with an error in a change of 0.63 eV, where 0.5 was allowed and predicting no change gives 1.03", "least_change_taken_as_resolved": "0.65 eV"}}, "failed": {"barrier for electrons": "an error in a change of 1.63 eV, against a bar of 0.50 and 1.60 for predicting no change"}}, "known_limit": "Against 12 measured cases on GaN and SiC, ten of this method's conduction edges were within about 0.8 eV, as often high as low. MgO's was about 3 eV too low, and that of an oxide of Al and Ti 1.5 eV too high. So a change in the barrier for electrons between insulators was no better than predicting none.", "caveats": ["By our own rule, a cell is partly crystallised if its cations' strongest Bragg peak is over half a perfect crystal's. Glassy ones have 0.15 to 0.4 of it, and some lie between.", "The hybrid's gaps of these glasses can miss those of real films by about 2 eV either way. Silica's is 9.9 eV against a measured 8.9 (Afanas'ev and Stesmans, 2000), and MgO's barriers on GaN are 2.3 eV for holes and 0.1 for electrons, against a measured 1.2 and 2.8 (Supardan and colleagues, 2019)."], "against_photoemission": "This very pair wasn't compared. In the check's HfO₂ on GaN, the barrier for holes is 0.31 eV above the median of 2 series of measurements (whose values span 1.3 eV). Nitrogen moves the valence edge, and this design may miss by another amount.", "quench_ps": 13.8, "partly_crystallised": false, "strongest_bragg_peak_of_the_cations": 0.214, "barriers_ev": {"electrons": 1.273, "holes": 0.594}, "r2scan_gap_at_one_k_point_ev": 2.195, "largest_force_left_ev_angstrom": 0.077, "structure_from_learned_potential": {"lattice_angstrom": [[9.567, 5.524, 0.0], [-9.567, 5.524, 0.0], [0.0, 0.0, 46.957]], "sites_fractional": [["Ga", 0.9931, 0.4983, 0.5996], ["Ga", 0.1641, 0.8342, 0.5971], ["Ga", 0.9969, 0.999, 0.5958], ["Ga", 0.1642, 0.3346, 0.5971], ["Ga", 0.3311, 0.6687, 0.5973], ["Ga", 0.3294, 0.1651, 0.5961], ["Ga", 0.4949, 0.5002, 0.5965], ["Ga", 0.6629, 0.8351, 0.5937], ["Ga", 0.497, 0.001, 0.5955], ["Ga", 0.6632, 0.3295, 0.5996], ["Ga", 0.8295, 0.6665, 0.5965], ["Ga", 0.8321, 0.1663, 0.5985], ["N", 0.1615, 0.6638, 0.5848], ["N", 0.3295, 0.0002, 0.5826], ["N", 0.1636, 0.1658, 0.5836], ["N", 0.33, 0.5026, 0.5832], ["N", 0.4949, 0.8342, 0.5824], ["N", 0.4997, 0.3338, 0.5846], ["N", 0.6624, 0.6658, 0.5833], ["N", 0.8325, 0.0014, 0.5829], ["N", 0.6665, 0.1679, 0.5843], ["N", 0.8259, 0.4964, 0.5846], ["N", 0.9975, 0.8331, 0.5828], ["N", 0.9967, 0.3339, 0.5847], ["Ga", 0.1656, 0.6657, 0.5428], ["Ga", 0.3324, 0.9998, 0.5416], ["Ga", 0.1664, 0.1666, 0.542], ["Ga", 0.3328, 0.5006, 0.542], ["Ga", 0.4986, 0.8332, 0.5414], ["Ga", 0.501, 0.3336, 0.5425], ["Ga", 0.6664, 0.6661, 0.5418], ["Ga", 0.8339, 0.001, 0.5416], ["Ga", 0.6673, 0.1675, 0.5425], ["Ga", 0.8323, 0.4989, 0.5428], ["Ga", 0.0, 0.8333, 0.5418], ["Ga", 0.9995, 0.3337, 0.5429], ["N", 0.0, 0.5, 0.5286], ["N", 0.1667, 0.8333, 0.5286], ["N", 0.0, 0.0, 0.5286], ["N", 0.1667, 0.3333, 0.5286], ["N", 0.3333, 0.6667, 0.5286], ["N", 0.3333, 0.1667, 0.5286], ["N", 0.5, 0.5, 0.5286], ["N", 0.6667, 0.8333, 0.5286], ["N", 0.5, 0.0, 0.5286], ["N", 0.6667, 0.3333, 0.5286], ["N", 0.8333, 0.6667, 0.5286], ["N", 0.8333, 0.1667, 0.5286], ["Ga", 0.0, 0.5, 0.4869], ["Ga", 0.1667, 0.8333, 0.4869], ["Ga", 0.0, 0.0, 0.4869], ["Ga", 0.1667, 0.3333, 0.4869], ["Ga", 0.3333, 0.6667, 0.4869], ["Ga", 0.3333, 0.1667, 0.4869], ["Ga", 0.5, 0.5, 0.4869], ["Ga", 0.6667, 0.8333, 0.4869], ["Ga", 0.5, 0.0, 0.4869], ["Ga", 0.6667, 0.3333, 0.4869], ["Ga", 0.8333, 0.6667, 0.4869], ["Ga", 0.8333, 0.1667, 0.4869], ["N", 0.1667, 0.6667, 0.4733], ["N", 0.3333, 1.0, 0.4733], ["N", 0.1667, 0.1667, 0.4733], ["N", 0.3333, 0.5, 0.4733], ["N", 0.5, 0.8333, 0.4733], ["N", 0.5, 0.3333, 0.4733], ["N", 0.6667, 0.6667, 0.4733], ["N", 0.8333, 1.0, 0.4733], ["N", 0.6667, 0.1667, 0.4733], ["N", 0.8333, 0.5, 0.4733], ["N", 0.0, 0.8333, 0.4733], ["N", 1.0, 0.3333, 0.4733], ["Ga", 0.1667, 0.6667, 0.4316], ["Ga", 0.3333, 1.0, 0.4316], ["Ga", 0.1667, 0.1667, 0.4316], ["Ga", 0.3333, 0.5, 0.4316], ["Ga", 0.5, 0.8333, 0.4316], ["Ga", 0.5, 0.3333, 0.4316], ["Ga", 0.6667, 0.6667, 0.4316], ["Ga", 0.8333, 1.0, 0.4316], ["Ga", 0.6667, 0.1667, 0.4316], ["Ga", 0.8333, 0.5, 0.4316], ["Ga", 0.0, 0.8333, 0.4316], ["Ga", 1.0, 0.3333, 0.4316], ["N", 0.0, 0.5, 0.418], ["N", 0.1667, 0.8333, 0.418], ["N", 0.0, 0.0, 0.418], ["N", 0.1667, 0.3333, 0.418], ["N", 0.3333, 0.6667, 0.418], ["N", 0.3333, 0.1667, 0.418], ["N", 0.5, 0.5, 0.418], ["N", 0.6667, 0.8333, 0.418], ["N", 0.5, 0.0, 0.418], ["N", 0.6667, 0.3333, 0.418], ["N", 0.8333, 0.6667, 0.418], ["N", 0.8333, 0.1667, 0.418], ["Ga", 0.0, 0.5, 0.3763], ["Ga", 0.1667, 0.8333, 0.3763], ["Ga", 0.0, 0.0, 0.3763], ["Ga", 0.1667, 0.3333, 0.3763], ["Ga", 0.3333, 0.6667, 0.3763], ["Ga", 0.3333, 0.1667, 0.3763], ["Ga", 0.5, 0.5, 0.3763], ["Ga", 0.6667, 0.8333, 0.3763], ["Ga", 0.5, 0.0, 0.3763], ["Ga", 0.6667, 0.3333, 0.3763], ["Ga", 0.8333, 0.6667, 0.3763], ["Ga", 0.8333, 0.1667, 0.3763], ["N", 0.1667, 0.6667, 0.3626], ["N", 0.3333, 1.0, 0.3626], ["N", 0.1667, 0.1667, 0.3626], ["N", 0.3333, 0.5, 0.3626], ["N", 0.5, 0.8333, 0.3626], ["N", 0.5, 0.3333, 0.3626], ["N", 0.6667, 0.6667, 0.3626], ["N", 0.8333, 1.0, 0.3626], ["N", 0.6667, 0.1667, 0.3626], ["N", 0.8333, 0.5, 0.3626], ["N", 0.0, 0.8333, 0.3626], ["N", 1.0, 0.3333, 0.3626], ["H", 0.3333, 1.0, 0.3409], ["H", 0.1667, 0.1667, 0.3409], ["H", 0.3333, 0.5, 0.3409], ["H", 0.5, 0.8333, 0.3409], ["H", 0.6667, 0.6667, 0.3409], ["H", 0.6667, 0.1667, 0.3409], ["H", 0.8333, 0.5, 0.3409], ["H", 0.0, 0.8333, 0.3409], ["H", 1.0, 0.3333, 0.3409], ["Ga", 0.9973, 0.4933, 0.0009], ["Ga", 0.1657, 0.8363, 0.9989], ["Ga", 0.0052, 0.003, 0.0016], ["Ga", 0.1701, 0.336, 1.0], ["Ga", 0.3372, 0.6688, 0.9987], ["Ga", 0.3347, 0.1694, 0.9996], ["Ga", 0.5036, 0.5043, 0.0005], ["Ga", 0.6693, 0.833, 0.0027], ["Ga", 0.5001, 0.0037, 0.9979], ["Ga", 0.6675, 0.3358, 0.0012], ["Ga", 0.8485, 0.6699, 0.0005], ["Ga", 0.8327, 0.1665, 0.0016], ["N", 0.1676, 0.6671, 0.0117], ["N", 0.3362, 0.0031, 0.0131], ["N", 0.1699, 0.17, 0.0144], ["N", 0.3379, 0.5061, 0.0139], ["N", 0.5026, 0.8376, 0.013], ["N", 0.4994, 0.3363, 0.0137], ["N", 0.6756, 0.6673, 0.013], ["N", 0.8355, 0.0005, 0.0146], ["N", 0.6657, 0.1666, 0.0135], ["N", 0.8337, 0.4987, 0.0149], ["N", 0.0062, 0.839, 0.0153], ["N", 0.0011, 0.3298, 0.0142], ["Ga", 0.1672, 0.6673, 0.0544], ["Ga", 0.3339, 0.0007, 0.0547], ["Ga", 0.1675, 0.1673, 0.0554], ["Ga", 0.3339, 0.5011, 0.0552], ["Ga", 0.4997, 0.8342, 0.055], ["Ga", 0.4993, 0.3334, 0.0552], ["Ga", 0.6682, 0.6661, 0.0552], ["Ga", 0.8342, 0.0003, 0.0559], ["Ga", 0.6659, 0.166, 0.0552], ["Ga", 0.8332, 0.4998, 0.0558], ["Ga", 0.0012, 0.8342, 0.0559], ["Ga", 0.0006, 0.3328, 0.0555], ["N", 0.0, 0.5, 0.0689], ["N", 0.1667, 0.8333, 0.0689], ["N", 0.0, 0.0, 0.0689], ["N", 0.1667, 0.3333, 0.0689], ["N", 0.3333, 0.6667, 0.0689], ["N", 0.3333, 0.1667, 0.0689], ["N", 0.5, 0.5, 0.0689], ["N", 0.6667, 0.8333, 0.0689], ["N", 0.5, 0.0, 0.0689], ["N", 0.6667, 0.3333, 0.0689], ["N", 0.8333, 0.6667, 0.0689], ["N", 0.8333, 0.1667, 0.0689], ["Ga", 0.0, 0.5, 0.1106], ["Ga", 0.1667, 0.8333, 0.1106], ["Ga", 0.0, 0.0, 0.1106], ["Ga", 0.1667, 0.3333, 0.1106], ["Ga", 0.3333, 0.6667, 0.1106], ["Ga", 0.3333, 0.1667, 0.1106], ["Ga", 0.5, 0.5, 0.1106], ["Ga", 0.6667, 0.8333, 0.1106], ["Ga", 0.5, 0.0, 0.1106], ["Ga", 0.6667, 0.3333, 0.1106], ["Ga", 0.8333, 0.6667, 0.1106], ["Ga", 0.8333, 0.1667, 0.1106], ["N", 0.1667, 0.6667, 0.1243], ["N", 0.3333, 1.0, 0.1243], ["N", 0.1667, 0.1667, 0.1243], ["N", 0.3333, 0.5, 0.1243], ["N", 0.5, 0.8333, 0.1243], ["N", 0.5, 0.3333, 0.1243], ["N", 0.6667, 0.6667, 0.1243], ["N", 0.8333, 1.0, 0.1243], ["N", 0.6667, 0.1667, 0.1243], ["N", 0.8333, 0.5, 0.1243], ["N", 0.0, 0.8333, 0.1243], ["N", 1.0, 0.3333, 0.1243], ["Ga", 0.1667, 0.6667, 0.1659], ["Ga", 0.3333, 1.0, 0.1659], ["Ga", 0.1667, 0.1667, 0.1659], ["Ga", 0.3333, 0.5, 0.1659], ["Ga", 0.5, 0.8333, 0.1659], ["Ga", 0.5, 0.3333, 0.1659], ["Ga", 0.6667, 0.6667, 0.1659], ["Ga", 0.8333, 1.0, 0.1659], ["Ga", 0.6667, 0.1667, 0.1659], ["Ga", 0.8333, 0.5, 0.1659], ["Ga", 0.0, 0.8333, 0.1659], ["Ga", 1.0, 0.3333, 0.1659], ["N", 0.0, 0.5, 0.1796], ["N", 0.1667, 0.8333, 0.1796], ["N", 0.0, 0.0, 0.1796], ["N", 0.1667, 0.3333, 0.1796], ["N", 0.3333, 0.6667, 0.1796], ["N", 0.3333, 0.1667, 0.1796], ["N", 0.5, 0.5, 0.1796], ["N", 0.6667, 0.8333, 0.1796], ["N", 0.5, 0.0, 0.1796], ["N", 0.6667, 0.3333, 0.1796], ["N", 0.8333, 0.6667, 0.1796], ["N", 0.8333, 0.1667, 0.1796], ["Ga", 0.0, 0.5, 0.2212], ["Ga", 0.1667, 0.8333, 0.2212], ["Ga", 0.0, 0.0, 0.2212], ["Ga", 0.1667, 0.3333, 0.2212], ["Ga", 0.3333, 0.6667, 0.2212], ["Ga", 0.3333, 0.1667, 0.2212], ["Ga", 0.5, 0.5, 0.2212], ["Ga", 0.6667, 0.8333, 0.2212], ["Ga", 0.5, 0.0, 0.2212], ["Ga", 0.6667, 0.3333, 0.2212], ["Ga", 0.8333, 0.6667, 0.2212], ["Ga", 0.8333, 0.1667, 0.2212], ["N", 0.1667, 0.6667, 0.2349], ["N", 0.3333, 1.0, 0.2349], ["N", 0.1667, 0.1667, 0.2349], ["N", 0.3333, 0.5, 0.2349], ["N", 0.5, 0.8333, 0.2349], ["N", 0.5, 0.3333, 0.2349], ["N", 0.6667, 0.6667, 0.2349], ["N", 0.8333, 1.0, 0.2349], ["N", 0.6667, 0.1667, 0.2349], ["N", 0.8333, 0.5, 0.2349], ["N", 0.0, 0.8333, 0.2349], ["N", 1.0, 0.3333, 0.2349], ["H", 0.3333, 1.0, 0.2566], ["H", 0.1667, 0.1667, 0.2566], ["H", 0.3333, 0.5, 0.2566], ["H", 0.5, 0.8333, 0.2566], ["H", 0.6667, 0.6667, 0.2566], ["H", 0.6667, 0.1667, 0.2566], ["H", 0.8333, 0.5, 0.2566], ["H", 0.0, 0.8333, 0.2566], ["H", 1.0, 0.3333, 0.2566], ["Ge", 0.4939, 0.8722, 0.8789], ["Hf", 0.1579, 0.0285, 0.9346], ["N", 0.4793, 0.9039, 0.7872], ["N", 0.5034, 0.6584, 0.7437], ["Ge", 0.6636, 0.3596, 0.9284], ["Hf", 0.8139, 0.9813, 0.6578], ["O", 0.6971, 0.7195, 0.906], ["N", 0.8216, 0.7619, 0.8525], ["O", 0.9988, 0.9306, 0.8973], ["Hf", 0.6596, 0.8221, 0.7201], ["N", 0.5217, 0.3684, 0.9115], ["Hf", 0.6531, 0.0741, 0.9292], ["O", 0.7014, 0.9855, 0.7467], ["N", 0.9955, 0.9947, 0.9611], ["N", 0.9547, 0.4725, 0.7817], ["O", 0.6381, 0.3656, 0.7932], ["O", 0.9997, 0.2725, 0.7448], ["O", 0.3717, 0.7041, 0.9594], ["Hf", 0.8139, 0.2767, 0.8709], ["O", 0.8129, 0.5348, 0.9228], ["Ge", 0.0895, 0.3452, 0.7081], ["O", 0.66, 0.2515, 0.7096], ["O", 0.2034, 0.1963, 0.9126], ["O", 0.7169, 0.4083, 0.8662], ["O", 0.7734, 0.0337, 0.6969], ["N", 0.4325, 0.1076, 0.749], ["O", 0.3211, 0.1853, 0.8579], ["O", 0.3582, 0.7022, 0.6373], ["O", 0.8411, 0.6858, 0.6352], ["Ge", 0.9663, 0.5784, 0.9437], ["O", 0.9767, 0.9737, 0.6367], ["O", 0.5158, 0.8534, 0.9177], ["O", 0.9516, 0.4777, 0.6376], ["N", 0.2759, 0.746, 0.7498], ["Ge", 0.4867, 0.2256, 0.7176], ["O", 0.4422, 0.5072, 0.6869], ["N", 0.7377, 0.2635, 0.9123], ["O", 0.208, 0.8895, 0.7834], ["O", 0.3105, 0.7648, 0.8857], ["Hf", 0.8069, 0.9042, 0.8783], ["O", 0.2292, 0.4974, 0.7812], ["O", 0.2079, 0.8831, 0.9603], ["Ge", 0.3581, 0.9282, 0.7638], ["O", 0.6922, 0.7818, 0.6797], ["O", 0.4908, 0.0021, 0.9569], ["Hf", 0.3126, 0.8229, 0.9351], ["O", 0.7975, 0.1139, 0.9626], ["O", 0.9833, 0.6789, 0.8823], ["O", 0.7356, 0.1992, 0.7707], ["O", 0.0118, 0.409, 0.8781], ["Hf", 0.7903, 0.1856, 0.7243], ["Ge", 0.4734, 0.1487, 0.6552], ["Ge", 0.2857, 0.6784, 0.7154], ["O", 0.2997, 0.1749, 0.8019], ["O", 0.5056, 0.5268, 0.9604], ["Ge", 0.9958, 0.8233, 0.6487], ["O", 0.1982, 0.3563, 0.9622], ["O", 0.3517, 0.5305, 0.9131], ["O", 0.348, 0.1822, 0.6361], ["O", 0.9305, 0.7311, 0.7971], ["Hf", 0.506, 0.3329, 0.8701], ["N", 0.1425, 0.894, 0.843], ["O", 0.4501, 0.7678, 0.6937], ["Ge", 0.8433, 0.9874, 0.9503], ["O", 0.9983, 0.7009, 0.7341], ["N", 0.1573, 0.8411, 0.6373], ["Hf", 0.2059, 0.5494, 0.889], ["O", 0.7914, 0.7606, 0.7292], ["O", 0.826, 0.1373, 0.6371], ["O", 0.4045, 0.0195, 0.683], ["O", 0.7673, 0.9924, 0.8046], ["O", 0.7762, 0.2641, 0.8282], ["N", 0.448, 0.3573, 0.7377], ["Hf", 0.4046, 0.6783, 0.7782], ["Ge", 0.9185, 0.1096, 0.8231], ["O", 0.9476, 0.6923, 0.9666], ["Hf", 0.0542, 0.6977, 0.772], ["Ge", 0.6598, 0.0174, 0.7817], ["Hf", 0.8289, 0.4034, 0.6694], ["O", 0.551, 0.5223, 0.8591], ["O", 0.7966, 0.0094, 0.9152], ["Ge", 0.889, 0.7087, 0.7088], ["O", 0.2327, 0.93, 0.907], ["N", 0.9308, 0.3324, 0.6955], ["Ge", 0.0985, 0.8591, 0.8806], ["O", 0.6522, 0.8435, 0.6329], ["O", 0.1282, 0.6366, 0.9252], ["Hf", 0.5097, 0.6768, 0.6588], ["O", 0.5773, 0.0536, 0.8829], ["O", 0.3124, 0.5542, 0.8552], ["N", 0.0205, 0.025, 0.8246], ["O", 0.4537, 0.2639, 0.6827], ["Hf", 0.4518, 0.2658, 0.7755], ["O", 0.1876, 0.331, 0.6349], ["O", 0.6455, 0.2908, 0.6421], ["Hf", 0.7762, 0.6081, 0.8824], ["Ge", 0.2046, 0.0789, 0.8318], ["Hf", 0.3095, 0.8354, 0.6608], ["Ge", 0.4114, 0.4923, 0.7248], ["Hf", 0.5334, 0.6812, 0.9344], ["O", 0.4775, 0.5066, 0.6358], ["Ge", 0.9612, 0.8344, 0.8272], ["O", 0.5016, 0.6417, 0.8094], ["O", 0.6327, 0.3104, 0.9634], ["O", 0.1627, 0.2536, 0.6916], ["Hf", 0.3175, 0.3281, 0.6615], ["O", 0.86, 0.1064, 0.8591], ["O", 0.4719, 0.0059, 0.6343], ["Ge", 0.7845, 0.3452, 0.796], ["O", 0.8182, 0.553, 0.6896], ["O", 0.0201, 0.2689, 0.8066], ["N", 0.5925, 0.8115, 0.8606], ["O", 0.3148, 0.1772, 0.9601], ["Ge", 0.4916, 0.6359, 0.8461], ["O", 0.9527, 0.4409, 0.9634], ["O", 0.6852, 0.832, 0.9618], ["N", 0.2436, 0.4973, 0.7205], ["Ge", 0.0532, 0.3805, 0.7777], ["O", 0.9813, 0.8498, 0.685], ["O", 0.1838, 0.6989, 0.6896], ["Hf", 0.3324, 0.3496, 0.9368]]}, "structure_after_r2scan": {"lattice_angstrom": [[9.567, 5.524, 0.0], [-9.567, 5.524, 0.0], [0.0, 0.0, 46.957]], "sites_fractional": [["Ga", 0.9946, 0.4965, 0.5998], ["Ga", 0.166, 0.833, 0.5973], ["Ga", 0.998, 0.9972, 0.5963], ["Ga", 0.1659, 0.3339, 0.5977], ["Ga", 0.3322, 0.6677, 0.5977], ["Ga", 0.3304, 0.1643, 0.5958], ["Ga", 0.4966, 0.4992, 0.5964], ["Ga", 0.6637, 0.8338, 0.5938], ["Ga", 0.4986, 0.9999, 0.596], ["Ga", 0.6653, 0.329, 0.5993], ["Ga", 0.8311, 0.665, 0.5967], ["Ga", 0.833, 0.165, 0.5987], ["N", 0.1627, 0.6627, 0.585], ["N", 0.3315, 0.9992, 0.5828], ["N", 0.1641, 0.1646, 0.5838], ["N", 0.3313, 0.5021, 0.5834], ["N", 0.4957, 0.8335, 0.5826], ["N", 0.5009, 0.3327, 0.5844], ["N", 0.6644, 0.6652, 0.5833], ["N", 0.8339, 0.0002, 0.5831], ["N", 0.6672, 0.1662, 0.5842], ["N", 0.8281, 0.4956, 0.5846], ["N", 0.9993, 0.8322, 0.583], ["N", 0.9981, 0.3323, 0.5848], ["Ga", 0.1658, 0.6655, 0.5429], ["Ga", 0.3328, 0.9996, 0.5418], ["Ga", 0.1662, 0.1666, 0.5421], ["Ga", 0.3328, 0.5006, 0.5422], ["Ga", 0.4986, 0.8332, 0.5415], ["Ga", 0.5012, 0.3336, 0.5424], ["Ga", 0.6667, 0.6661, 0.5419], ["Ga", 0.8342, 0.001, 0.5418], ["Ga", 0.6673, 0.1671, 0.5425], ["Ga", 0.8326, 0.4989, 0.5428], ["Ga", 0.0002, 0.8333, 0.5419], ["Ga", 0.9997, 0.3335, 0.543], ["N", 0.0, 0.5, 0.5286], ["N", 0.1667, 0.8333, 0.5286], ["N", 0.0, 0.0, 0.5286], ["N", 0.1667, 0.3333, 0.5286], ["N", 0.3333, 0.6667, 0.5286], ["N", 0.3333, 0.1667, 0.5286], ["N", 0.5, 0.5, 0.5286], ["N", 0.6667, 0.8333, 0.5286], ["N", 0.5, 0.0, 0.5286], ["N", 0.6667, 0.3333, 0.5286], ["N", 0.8333, 0.6667, 0.5286], ["N", 0.8333, 0.1667, 0.5286], ["Ga", 0.0, 0.5, 0.4869], ["Ga", 0.1667, 0.8333, 0.4869], ["Ga", 0.0, 0.0, 0.4869], ["Ga", 0.1667, 0.3333, 0.4869], ["Ga", 0.3333, 0.6667, 0.4869], ["Ga", 0.3333, 0.1667, 0.4869], ["Ga", 0.5, 0.5, 0.4869], ["Ga", 0.6667, 0.8333, 0.4869], ["Ga", 0.5, 0.0, 0.4869], ["Ga", 0.6667, 0.3333, 0.4869], ["Ga", 0.8333, 0.6667, 0.4869], ["Ga", 0.8333, 0.1667, 0.4869], ["N", 0.1667, 0.6667, 0.4733], ["N", 0.3333, 1.0, 0.4733], ["N", 0.1667, 0.1667, 0.4733], ["N", 0.3333, 0.5, 0.4733], ["N", 0.5, 0.8333, 0.4733], ["N", 0.5, 0.3333, 0.4733], ["N", 0.6667, 0.6667, 0.4733], ["N", 0.8333, 1.0, 0.4733], ["N", 0.6667, 0.1667, 0.4733], ["N", 0.8333, 0.5, 0.4733], ["N", 0.0, 0.8333, 0.4733], ["N", 1.0, 0.3333, 0.4733], ["Ga", 0.1667, 0.6667, 0.4316], ["Ga", 0.3333, 1.0, 0.4316], ["Ga", 0.1667, 0.1667, 0.4316], ["Ga", 0.3333, 0.5, 0.4316], ["Ga", 0.5, 0.8333, 0.4316], ["Ga", 0.5, 0.3333, 0.4316], ["Ga", 0.6667, 0.6667, 0.4316], ["Ga", 0.8333, 1.0, 0.4316], ["Ga", 0.6667, 0.1667, 0.4316], ["Ga", 0.8333, 0.5, 0.4316], ["Ga", 0.0, 0.8333, 0.4316], ["Ga", 1.0, 0.3333, 0.4316], ["N", 0.0, 0.5, 0.418], ["N", 0.1667, 0.8333, 0.418], ["N", 0.0, 0.0, 0.418], ["N", 0.1667, 0.3333, 0.418], ["N", 0.3333, 0.6667, 0.418], ["N", 0.3333, 0.1667, 0.418], ["N", 0.5, 0.5, 0.418], ["N", 0.6667, 0.8333, 0.418], ["N", 0.5, 0.0, 0.418], ["N", 0.6667, 0.3333, 0.418], ["N", 0.8333, 0.6667, 0.418], ["N", 0.8333, 0.1667, 0.418], ["Ga", 0.0, 0.5, 0.3763], ["Ga", 0.1667, 0.8333, 0.3763], ["Ga", 0.0, 0.0, 0.3763], ["Ga", 0.1667, 0.3333, 0.3763], ["Ga", 0.3333, 0.6667, 0.3763], ["Ga", 0.3333, 0.1667, 0.3763], ["Ga", 0.5, 0.5, 0.3763], ["Ga", 0.6667, 0.8333, 0.3763], ["Ga", 0.5, 0.0, 0.3763], ["Ga", 0.6667, 0.3333, 0.3763], ["Ga", 0.8333, 0.6667, 0.3763], ["Ga", 0.8333, 0.1667, 0.3763], ["N", 0.1667, 0.6667, 0.3626], ["N", 0.3333, 1.0, 0.3626], ["N", 0.1667, 0.1667, 0.3626], ["N", 0.3333, 0.5, 0.3626], ["N", 0.5, 0.8333, 0.3626], ["N", 0.5, 0.3333, 0.3626], ["N", 0.6667, 0.6667, 0.3626], ["N", 0.8333, 1.0, 0.3626], ["N", 0.6667, 0.1667, 0.3626], ["N", 0.8333, 0.5, 0.3626], ["N", 0.0, 0.8333, 0.3626], ["N", 1.0, 0.3333, 0.3626], ["H", 0.3333, 1.0, 0.3409], ["H", 0.1667, 0.1667, 0.3409], ["H", 0.3333, 0.5, 0.3409], ["H", 0.5, 0.8333, 0.3409], ["H", 0.6667, 0.6667, 0.3409], ["H", 0.6667, 0.1667, 0.3409], ["H", 0.8333, 0.5, 0.3409], ["H", 0.0, 0.8333, 0.3409], ["H", 1.0, 0.3333, 0.3409], ["Ga", 0.9961, 0.4924, 0.0009], ["Ga", 0.1661, 0.8357, 0.9992], ["Ga", 0.0044, 0.0021, 0.0016], ["Ga", 0.1696, 0.3352, 0.0002], ["Ga", 0.3363, 0.6676, 0.9988], ["Ga", 0.334, 0.1685, 0.9996], ["Ga", 0.5029, 0.5033, 0.0001], ["Ga", 0.6681, 0.8319, 0.0023], ["Ga", 0.4997, 0.0029, 0.9979], ["Ga", 0.6668, 0.3349, 0.001], ["Ga", 0.8478, 0.6691, 0.0001], ["Ga", 0.8319, 0.1657, 0.0014], ["N", 0.1667, 0.666, 0.0119], ["N", 0.3363, 0.0028, 0.0132], ["N", 0.1694, 0.1689, 0.0144], ["N", 0.3377, 0.5052, 0.014], ["N", 0.5022, 0.8368, 0.0131], ["N", 0.4989, 0.3356, 0.0136], ["N", 0.675, 0.6668, 0.0128], ["N", 0.8344, 0.9995, 0.0145], ["N", 0.6655, 0.166, 0.0134], ["N", 0.8327, 0.4982, 0.0148], ["N", 0.0056, 0.8376, 0.0151], ["N", 0.0003, 0.3289, 0.0142], ["Ga", 0.167, 0.667, 0.0544], ["Ga", 0.3341, 0.0008, 0.0547], ["Ga", 0.1674, 0.1672, 0.0554], ["Ga", 0.3339, 0.501, 0.0551], ["Ga", 0.4997, 0.8342, 0.0549], ["Ga", 0.4992, 0.3334, 0.0551], ["Ga", 0.6681, 0.666, 0.055], ["Ga", 0.834, 0.0002, 0.0558], ["Ga", 0.6658, 0.166, 0.0551], ["Ga", 0.8329, 0.4998, 0.0557], ["Ga", 0.001, 0.8339, 0.0558], ["Ga", 0.0004, 0.3326, 0.0555], ["N", 0.0, 0.5, 0.0689], ["N", 0.1667, 0.8333, 0.0689], ["N", 0.0, 0.0, 0.0689], ["N", 0.1667, 0.3333, 0.0689], ["N", 0.3333, 0.6667, 0.0689], ["N", 0.3333, 0.1667, 0.0689], ["N", 0.5, 0.5, 0.0689], ["N", 0.6667, 0.8333, 0.0689], ["N", 0.5, 0.0, 0.0689], ["N", 0.6667, 0.3333, 0.0689], ["N", 0.8333, 0.6667, 0.0689], ["N", 0.8333, 0.1667, 0.0689], ["Ga", 0.0, 0.5, 0.1106], ["Ga", 0.1667, 0.8333, 0.1106], ["Ga", 0.0, 0.0, 0.1106], ["Ga", 0.1667, 0.3333, 0.1106], ["Ga", 0.3333, 0.6667, 0.1106], ["Ga", 0.3333, 0.1667, 0.1106], ["Ga", 0.5, 0.5, 0.1106], ["Ga", 0.6667, 0.8333, 0.1106], ["Ga", 0.5, 0.0, 0.1106], ["Ga", 0.6667, 0.3333, 0.1106], ["Ga", 0.8333, 0.6667, 0.1106], ["Ga", 0.8333, 0.1667, 0.1106], ["N", 0.1667, 0.6667, 0.1243], ["N", 0.3333, 1.0, 0.1243], ["N", 0.1667, 0.1667, 0.1243], ["N", 0.3333, 0.5, 0.1243], ["N", 0.5, 0.8333, 0.1243], ["N", 0.5, 0.3333, 0.1243], ["N", 0.6667, 0.6667, 0.1243], ["N", 0.8333, 1.0, 0.1243], ["N", 0.6667, 0.1667, 0.1243], ["N", 0.8333, 0.5, 0.1243], ["N", 0.0, 0.8333, 0.1243], ["N", 1.0, 0.3333, 0.1243], ["Ga", 0.1667, 0.6667, 0.1659], ["Ga", 0.3333, 1.0, 0.1659], ["Ga", 0.1667, 0.1667, 0.1659], ["Ga", 0.3333, 0.5, 0.1659], ["Ga", 0.5, 0.8333, 0.1659], ["Ga", 0.5, 0.3333, 0.1659], ["Ga", 0.6667, 0.6667, 0.1659], ["Ga", 0.8333, 1.0, 0.1659], ["Ga", 0.6667, 0.1667, 0.1659], ["Ga", 0.8333, 0.5, 0.1659], ["Ga", 0.0, 0.8333, 0.1659], ["Ga", 1.0, 0.3333, 0.1659], ["N", 0.0, 0.5, 0.1796], ["N", 0.1667, 0.8333, 0.1796], ["N", 0.0, 0.0, 0.1796], ["N", 0.1667, 0.3333, 0.1796], ["N", 0.3333, 0.6667, 0.1796], ["N", 0.3333, 0.1667, 0.1796], ["N", 0.5, 0.5, 0.1796], ["N", 0.6667, 0.8333, 0.1796], ["N", 0.5, 0.0, 0.1796], ["N", 0.6667, 0.3333, 0.1796], ["N", 0.8333, 0.6667, 0.1796], ["N", 0.8333, 0.1667, 0.1796], ["Ga", 0.0, 0.5, 0.2212], ["Ga", 0.1667, 0.8333, 0.2212], ["Ga", 0.0, 0.0, 0.2212], ["Ga", 0.1667, 0.3333, 0.2212], ["Ga", 0.3333, 0.6667, 0.2212], ["Ga", 0.3333, 0.1667, 0.2212], ["Ga", 0.5, 0.5, 0.2212], ["Ga", 0.6667, 0.8333, 0.2212], ["Ga", 0.5, 0.0, 0.2212], ["Ga", 0.6667, 0.3333, 0.2212], ["Ga", 0.8333, 0.6667, 0.2212], ["Ga", 0.8333, 0.1667, 0.2212], ["N", 0.1667, 0.6667, 0.2349], ["N", 0.3333, 1.0, 0.2349], ["N", 0.1667, 0.1667, 0.2349], ["N", 0.3333, 0.5, 0.2349], ["N", 0.5, 0.8333, 0.2349], ["N", 0.5, 0.3333, 0.2349], ["N", 0.6667, 0.6667, 0.2349], ["N", 0.8333, 1.0, 0.2349], ["N", 0.6667, 0.1667, 0.2349], ["N", 0.8333, 0.5, 0.2349], ["N", 0.0, 0.8333, 0.2349], ["N", 1.0, 0.3333, 0.2349], ["H", 0.3333, 1.0, 0.2566], ["H", 0.1667, 0.1667, 0.2566], ["H", 0.3333, 0.5, 0.2566], ["H", 0.5, 0.8333, 0.2566], ["H", 0.6667, 0.6667, 0.2566], ["H", 0.6667, 0.1667, 0.2566], ["H", 0.8333, 0.5, 0.2566], ["H", 0.0, 0.8333, 0.2566], ["H", 1.0, 0.3333, 0.2566], ["Ge", 0.4905, 0.8659, 0.8786], ["Hf", 0.156, 0.0238, 0.9345], ["N", 0.4861, 0.8916, 0.7874], ["N", 0.5084, 0.6442, 0.7433], ["Ge", 0.6592, 0.3517, 0.9281], ["Hf", 0.8134, 0.9768, 0.6575], ["O", 0.695, 0.7112, 0.9058], ["N", 0.8251, 0.759, 0.8525], ["O", 0.9975, 0.9228, 0.8979], ["Hf", 0.6643, 0.8099, 0.7198], ["N", 0.5154, 0.3582, 0.9114], ["Hf", 0.6503, 0.0682, 0.9293], ["O", 0.708, 0.9726, 0.7467], ["N", 0.9947, 0.9926, 0.9612], ["N", 0.966, 0.4628, 0.7814], ["O", 0.6505, 0.3616, 0.789], ["O", 0.0068, 0.2604, 0.7448], ["O", 0.3684, 0.6998, 0.9597], ["Hf", 0.8098, 0.2667, 0.8701], ["O", 0.8082, 0.5272, 0.9223], ["Ge", 0.0938, 0.3344, 0.7082], ["O", 0.6616, 0.2324, 0.7079], ["O", 0.1974, 0.1912, 0.913], ["O", 0.7138, 0.3992, 0.866], ["O", 0.7758, 0.0223, 0.6969], ["N", 0.4381, 0.0896, 0.748], ["O", 0.3153, 0.18, 0.8584], ["O", 0.3594, 0.7028, 0.6378], ["O", 0.8445, 0.6796, 0.6354], ["Ge", 0.9616, 0.5747, 0.9433], ["O", 0.9766, 0.9674, 0.6371], ["O", 0.5122, 0.8493, 0.9175], ["O", 0.9556, 0.4712, 0.6378], ["N", 0.2811, 0.7325, 0.7505], ["Ge", 0.4801, 0.1924, 0.7144], ["O", 0.4452, 0.5024, 0.6865], ["N", 0.734, 0.2563, 0.9118], ["O", 0.2139, 0.8763, 0.7844], ["O", 0.3075, 0.758, 0.8854], ["Hf", 0.8045, 0.8966, 0.8782], ["O", 0.24, 0.4807, 0.7804], ["O", 0.2062, 0.8776, 0.9606], ["Ge", 0.3631, 0.9142, 0.7644], ["O", 0.6966, 0.7746, 0.679], ["O", 0.4898, 0.9986, 0.9572], ["Hf", 0.3088, 0.8159, 0.9351], ["O", 0.7958, 0.1102, 0.9626], ["O", 0.982, 0.6719, 0.8827], ["O", 0.7443, 0.1878, 0.7703], ["O", 0.0068, 0.3999, 0.8777], ["Hf", 0.7936, 0.1732, 0.7243], ["Ge", 0.479, 0.1523, 0.6542], ["Ge", 0.2904, 0.6689, 0.7158], ["O", 0.3247, 0.1614, 0.8028], ["O", 0.5033, 0.524, 0.9602], ["Ge", 0.9979, 0.8176, 0.6492], ["O", 0.1954, 0.3529, 0.9625], ["O", 0.3478, 0.5272, 0.9131], ["O", 0.3485, 0.1784, 0.6356], ["O", 0.934, 0.7154, 0.7982], ["Hf", 0.5029, 0.3239, 0.87], ["N", 0.145, 0.8853, 0.8436], ["O", 0.4564, 0.7625, 0.6944], ["Ge", 0.8419, 0.9837, 0.95], ["O", 0.0052, 0.6937, 0.735], ["N", 0.1614, 0.8387, 0.6377], ["Hf", 0.2013, 0.5427, 0.8883], ["O", 0.7936, 0.7454, 0.7288], ["O", 0.8259, 0.1346, 0.6372], ["O", 0.4077, 0.0274, 0.6844], ["O", 0.7747, 0.9824, 0.8045], ["O", 0.7755, 0.2573, 0.8274], ["N", 0.4392, 0.3331, 0.7357], ["Hf", 0.4113, 0.6648, 0.7778], ["Ge", 0.9278, 0.0997, 0.8225], ["O", 0.9406, 0.6895, 0.9656], ["Hf", 0.0586, 0.6865, 0.7729], ["Ge", 0.6662, 0.0054, 0.7816], ["Hf", 0.8328, 0.3915, 0.6695], ["O", 0.5497, 0.5145, 0.8595], ["O", 0.7946, 0.0037, 0.9149], ["Ge", 0.8966, 0.6981, 0.7093], ["O", 0.2336, 0.9259, 0.9072], ["N", 0.9345, 0.3199, 0.6956], ["Ge", 0.0982, 0.852, 0.881], ["O", 0.6513, 0.8403, 0.6328], ["O", 0.1249, 0.6314, 0.9254], ["Hf", 0.5123, 0.6726, 0.6589], ["O", 0.5793, 0.0482, 0.8821], ["O", 0.3092, 0.546, 0.855], ["N", 0.0316, 0.0171, 0.8211], ["O", 0.4697, 0.2705, 0.6812], ["Hf", 0.4603, 0.2528, 0.7732], ["O", 0.1911, 0.3309, 0.6354], ["O", 0.6506, 0.2892, 0.6407], ["Hf", 0.7747, 0.6006, 0.8821], ["Ge", 0.2124, 0.0689, 0.8312], ["Hf", 0.3121, 0.8339, 0.6616], ["Ge", 0.413, 0.4768, 0.7245], ["Hf", 0.5316, 0.6769, 0.9338], ["O", 0.4808, 0.5051, 0.6354], ["Ge", 0.9647, 0.8261, 0.827], ["O", 0.5053, 0.6327, 0.8099], ["O", 0.6308, 0.3074, 0.9634], ["O", 0.1706, 0.245, 0.6918], ["Hf", 0.3217, 0.3248, 0.6615], ["O", 0.8655, 0.0957, 0.8583], ["O", 0.4739, 0.0048, 0.6352], ["Ge", 0.7927, 0.3373, 0.7947], ["O", 0.8277, 0.5425, 0.6901], ["O", 0.0261, 0.2637, 0.8076], ["N", 0.5886, 0.8014, 0.8614], ["O", 0.3122, 0.1738, 0.9602], ["Ge", 0.4895, 0.6273, 0.8465], ["O", 0.9493, 0.4392, 0.9637], ["O", 0.682, 0.8288, 0.9615], ["N", 0.2473, 0.4879, 0.7198], ["Ge", 0.0622, 0.3691, 0.7773], ["O", 0.9904, 0.8405, 0.6858], ["O", 0.1916, 0.6989, 0.6904], ["Hf", 0.3275, 0.3448, 0.9367]]}, "definitions": "The barrier for holes is the channel's valence edge less the insulator's, and that for electrons is the insulator's conduction edge less the channel's. By our own rule, the glass's valence edge passes over one filled level for every 20 anions, which in oxides usually puts it 0.2 to 0.7 eV under the highest, and with nitrogen can put it further. Its conduction edge passes over up to as many empty levels that are spread over fewer than ten atoms.", "run_times": ["r²SCAN and HSE06 on the channel's crystal (4 atoms): 11 s on 16 vCPUs (Intel Xeon).", "melt, quench and vibrations of the glass with PET-MAD, 6 runs (107 atoms): 1,203 to 3,453 s each on 4 vCPUs (AMD EPYC, Intel Xeon).", "r²SCAN relaxation of the glass in the DFT code, 6 runs (107 atoms): 319 to 1,498 s each on 16 vCPUs (Intel Xeon).", "levels of the glass in the DFT code, once with HSE06 and twice with dielectric-dependent PBE0, 6 runs (107 atoms): 570 to 1,308 s each on 16 vCPUs (Intel Xeon).", "melt and quench of the insulator on the channel with PET-MAD, 10 runs (289 atoms): 1,263 to 2,540 s each on 16 vCPUs (AMD EPYC).", "r²SCAN relaxation of the stack in the DFT code, 10 runs (379 atoms): 479 to 1,422 s each on 16 vCPUs (Intel Xeon)."]}